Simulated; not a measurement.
{"material": "P3₂21 SiO₂(10-10) on P-6m2 WC(11-20)", "what": "A dielectric film's permittivity, and the inverse capacitance of its ideal interface, calculated in r²SCAN+rVV10", "check_against_measurements": "The interface capacitance from this method failed its check against measurements, so it is only an ideal, abrupt interface's and shouldn't be taken for a real device's. On six measured capacitors it did worse than guessing, being about 60 m²/F too low for two of amorphous Al₂O₃, for which sapphire stood in, and from 7 too low to 9 too high for the others. The permittivities were far better than guessing, but also missed the bars that were set beforehand: the static one through a few crystals with soft modes, and the electronic one narrowly.", "cell": {"method": "Both lattices are from r²SCAN+rVV10 in VASP, and the electrode is strained to fit the film. This is the pair's smallest fit, whose faces needn't be those that would grow. The learned potential PET-MAD, with D3's dispersion, relaxed 32 placings and chose the endings and how the two lie. r²SCAN+rVV10 in our DFT code then relaxed the stack to 0.01 eV/Å, within any symmetry that it nearly had, and with the electrode's last 3 Å held where that potential left it. The DFT runs have no spin. It wasn't searched for unstable modes, and nothing tests whether the two would react.", "film": {"bulk_lattice_lengths_A": [4.874, 4.874, 5.383], "atoms": 45, "thickness_between_outer_atoms_A": 20.0, "plane_at_the_interface_before_relaxing": "1 O"}, "electrode": {"bulk_lattice_lengths_A": [2.905, 2.905, 2.833], "atoms": 28, "thickness_between_outer_atoms_A": 9.0, "plane_at_the_interface_before_relaxing": "2 W and 2 C", "strain_in_the_plane": "−3.1% and −5.0%"}, "shortest_distance_across": "1.85 Å, from the electrode's C to the film's Si"}, "definitions": "The permittivity is along the film's normal. For a film of thickness t, 1/C per area is t/(ε ε₀) plus this one interface's inverse capacitance, and a capacitor's other interface adds its own. t counts from where the film would begin if all its atoms had the density of its middle, and each Å by which that plane is moved into the film adds 11.29/ε m²/F. A negative value only means that the film acts thinner than t. The added oxide thickness is the same quantity in Å of SiO₂. The electrode's imperfect screening is included. A small part of that, the Fermi level's rise within its bands, was worked out from its levels outside the program. Here t counts from 0.65 Å above the electrode's highest atom. Our DFT code's own output counts t from the input's dielectric_boundary, midway between the two sides, and lacks that small part, so it prints another value.", "with_relaxed_ions": {"method": "r²SCAN+rVV10, on 6×5 k-points with 0.15 eV of Gaussian smearing. A charged sheet over the film draws in 3×10¹² electrons per cm², and the values come from a straight line through the potential's change in the film. The ions relax in its field, at 0 K, with the film free along its normal and in shear but clamped in its plane. Constant forces cancel those that the first relaxation left.", "program": "Our DFT code (PAW, 500 eV)", "known_error": "The permittivity was a median of 4% from measurements at room temperature, on 39 crystals, but four of the five measured above 30 came out 18 to 110% too high. The inverse capacitance failed its check, and in trials on about 40 stacks a thicker film, a tighter relaxation or an electrode's finer k-mesh moved it by up to 0.8 m²/F, but for one that then fell into another structure.", "warnings": ["Some of these results are doubtful; see the notes after them."], "errors_from_the_lines_bend_and_any_leak_alone": {"permittivity": 0.08, "inverse_capacitance_m2_per_F": 0.5}, "static_permittivity": 4.6, "inverse_interface_capacitance_m2_per_F": -1.6, "added_oxide_thickness_A": -0.5, "notes_on_the_results": {"warnings": ["The gate stack's results may be inaccurate because the permittivity varies by 1.8% near the middle of the film. Use a thicker film of one material."]}}, "with_frozen_ions": {"method": "r²SCAN+rVV10, on 6×5 k-points with 0.15 eV of Gaussian smearing. A charged sheet over the film draws in 3×10¹² electrons per cm², and the values come from a straight line through the potential's change in the film. The ions are frozen.", "program": "Our DFT code (PAW, 500 eV)", "known_error": "The permittivity was 5% too high on average, against 36 measured crystals. This inverse capacitance wasn't compared with measurements. A k-mesh twice as fine moved it by up to 0.3 m²/F on ten electrodes. VASP repeated it within 0.5 on five of the six stacks that had a value in both codes.", "errors_from_the_lines_bend_and_any_leak_alone": {"permittivity": 0.007, "inverse_capacitance_m2_per_F": 0.1}, "electronic_permittivity": 2.43, "inverse_interface_capacitance_m2_per_F": -2.4, "added_oxide_thickness_A": -0.8}, "bulk_crystal": {"method": "The dielectric response of the film's bulk crystal in r²SCAN+rVV10, along the film's normal, at 0 K and in a fixed cell", "program": "our DFT code", "known_error": "Against measurements, the electronic value was 5% too high on average (41 crystals). The static one was a median of 5% off (43), but up to 60% too high where a mode is soft, and over three times too high in rutile.", "pressure_at_this_lattice_GPa": -0.2, "static_permittivity": 4.51, "electronic_permittivity": 2.43}, "structure": {"about": "As relaxed above. The first 45 atoms are the film's.", "cell_in_the_plane_A": [[4.874, 0.0], [0.0, 5.383]], "symbols": "O Si O O O Si Si O O O Si O O O Si Si O O O Si O O O Si Si O O O Si O O O Si Si O O O Si O O O Si Si O O W C W C W C W C W C W C W C W C W C W C W C W C W C W C", "positions_A": "3.63 5.03 36.24; 4.46 3.95 35.57; 4.08 2.41 35.39; 0.92 4.23 34.72; 2.02 1.22 34.16; 3.51 1.79 34.01; 1.07 5.43 33.62; 4.47 0.67 33.36; 3.48 3.07 32.99; 1.62 4.80 32.25; 2.59 3.61 31.75; 1.71 2.38 31.19; 3.56 4.19 30.60; 4.55 1.18 30.02; 1.16 1.78 29.79; 3.59 -0.01 29.50; 2.12 0.59 29.26; 1.14 2.98 28.71; 4.14 4.77 28.11; 0.20 3.57 27.54; 4.14 2.38 26.98; 1.13 4.17 26.37; 2.11 1.18 25.83; 3.59 1.78 25.59; 1.16 -0.01 25.29; 4.55 0.59 25.06; 3.55 2.96 24.49; 1.71 4.79 23.89; 2.63 3.58 23.33; 1.67 2.41 22.75; 3.57 4.15 22.15; 4.53 1.17 21.68; 1.12 1.77 21.38; 3.58 0.00 21.10; 2.09 0.58 20.89; 1.04 2.90 20.23; 4.17 4.84 19.70; 0.02 3.51 19.13; 3.73 2.41 18.84; 0.83 3.86 17.77; 1.83 0.86 17.70; 3.21 1.65 17.53; 0.91 5.21 16.82; 4.27 0.51 17.03; 3.17 2.57 16.21; 4.11 1.02 6.00; 0.72 2.36 6.07; 1.60 1.02 7.40; 3.25 2.36 7.41; 4.04 1.02 8.90; 0.82 2.36 8.91; 1.61 1.01 10.40; 3.26 2.36 10.39; 4.04 1.02 11.87; 0.81 2.36 11.88; 1.59 1.01 13.40; 3.24 2.36 13.35; 4.03 1.01 14.82; 0.70 2.36 14.73; 4.11 3.71 6.00; 0.72 5.05 6.07; 1.60 3.71 7.40; 3.25 5.05 7.41; 4.04 3.71 8.90; 0.82 5.05 8.91; 1.61 3.71 10.40; 3.25 5.05 10.39; 4.04 3.71 11.87; 0.82 5.05 11.89; 1.59 3.70 13.39; 3.27 5.06 13.37; 4.04 3.72 14.79; 0.82 5.03 14.98"}, "run_times": ["structure search with the learned potential PET-MAD and D3 (73 atoms): 308 s on 16 vCPUs (AMD EPYC).", "r²SCAN+rVV10 relaxation of the stack in our DFT code (73 atoms): 184 s on 16 vCPUs (AMD EPYC).", "r²SCAN+rVV10 gating of the stack with frozen ions in our DFT code (73 atoms): 246 s on 16 vCPUs (AMD EPYC).", "r²SCAN+rVV10 gating of the stack with relaxed ions in our DFT code (73 atoms): 725 s on 16 vCPUs (AMD EPYC).", "r²SCAN+rVV10 dielectric response of the bulk crystal in our DFT code (9 atoms): 28 s on 16 vCPUs (AMD EPYC)."]}